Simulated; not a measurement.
{"formula": "CdGeAsP", "space_group": "Cc", "property": "Seebeck coefficient against doping and temperature", "of": {"carriers": "electrons"}, "method": {"name": "Boltzmann equation at a constant relaxation time, on r²SCAN's bands with spin–orbit coupling", "program": "The DFT code and BoltzTraP2 26.3.1", "known_error": "In our tests on 18 doped crystals with gaps under 1 eV in r²SCAN, it missed 76 measured coefficients by 24 μV/K in the median, and nine in ten by under 100."}, "notes": ["BoltzTraP2 interpolated the bands from 416 k-points that symmetry leaves distinct, and misses further points near the edges by about 7 meV.", "Each mass is that of one parabolic band with as many electrons and the same conductivity or Seebeck coefficient. Those are of the electrons alone, and count the undoped crystal's own among them.", "The values without an axis are for grains of all orientations side by side. In so low a symmetry the axes are the conductivity's principal ones, which are found anew at each doping and temperature.", "While one sign of carrier conducts, the coefficient depends on how the relaxation time changes with energy, and not on its length. The second set of values has scattering in proportion to the density of states, which in doped crystals missed measurements by more, nearly always falling short, and sometimes had the wrong sign.", "Doping only moves the Fermi level in the static crystal's bands, which is crude at 10²¹ per cm³. Phonon drag and polarons are left out, and whether the crystal can be so doped or so heated isn't calculated."], "caution": "Some of these results are doubtful; see the notes after them.", "values": {"net_doping_per_cm3": [1e+18, 1e+19, 1e+20, 1e+21], "seebeck_coefficient_microvolt_per_K": {"300 K": [-154, -48, null, null], "600 K": [-242, -97, null, null], "900 K": [-303, -162, -143, null]}, "seebeck_coefficient_with_scattering_by_density_of_states_microvolt_per_K": {"300 K": [-103, -13, null, null], "600 K": [-176, -35, null, null], "900 K": [-227, -66, 40, null]}, "seebeck_coefficient_by_axis_microvolt_per_K": {"best conducting": {"300 K": [-152, -47, null, null], "600 K": [-239, -95, null, null], "900 K": [-298, -156, -137, null]}, "second": {"300 K": [-154, -49, null, null], "600 K": [-243, -100, null, null], "900 K": [-307, -168, -146, null]}, "third": {"300 K": [-154, -49, null, null], "600 K": [-243, -99, null, null], "900 K": [-305, -164, -146, null]}}, "conductivity_over_relaxation_time_1e18_per_ohm_m_s": {"300 K": [0.39, 2.8, null, null], "600 K": [0.34, 2.6, null, null], "900 K": [0.29, 2.3, 12, null]}, "conductivity_over_relaxation_time_by_axis_1e18_per_ohm_m_s": {"best conducting": {"300 K": [0.46, 3.2, null, null], "600 K": [0.39, 3.0, null, null], "900 K": [0.34, 2.5, 12, null]}, "second": {"300 K": [0.36, 2.6, null, null], "600 K": [0.31, 2.5, null, null], "900 K": [0.27, 2.1, 12, null]}, "third": {"300 K": [0.35, 2.6, null, null], "600 K": [0.31, 2.4, null, null], "900 K": [0.27, 2.1, 11, null]}}, "undoped_seebeck_coefficient_microvolt_per_K": {"600 K": -356, "900 K": -244}, "undoped_seebeck_coefficient_with_scattering_by_density_of_states_microvolt_per_K": {"600 K": -533, "900 K": -348}, "undoped_seebeck_coefficient_by_axis_microvolt_per_K": {"best conducting": {"600 K": -312, "900 K": -233}, "second": {"600 K": -376, "900 K": -256}, "third": {"600 K": -395, "900 K": -247}}, "undoped_conductivity_over_relaxation_time_1e18_per_ohm_m_s": {"600 K": 0.0048, "900 K": 0.076}, "undoped_conductivity_over_relaxation_time_by_axis_1e18_per_ohm_m_s": {"best conducting": {"600 K": 0.0058, "900 K": 0.088}, "second": {"600 K": 0.0043, "900 K": 0.07}, "third": {"600 K": 0.0043, "900 K": 0.07}}, "undoped_carriers_of_each_sign_per_cm3": {"600 K": 1.1e+16, "900 K": 2.2e+17}, "fermi_level_above_the_conduction_band_bottom_eV": {"300 K": [0.04, 0.21, null, null], "600 K": [0.0, 0.2, null, null], "900 K": [-0.07, 0.15, 0.45, null]}, "conductivity_mass_in_electron_masses": {"300 K": [0.072, 0.1, null, null], "600 K": [0.083, 0.11, null, null], "900 K": [0.1, 0.12, 0.24, null]}, "seebeck_mass_in_electron_masses": {"300 K": [0.063, 0.075, null, null], "600 K": [0.068, 0.081, null, null], "900 K": [0.084, 0.11, 0.41, null]}, "highest_power_factor_over_relaxation_time_1e10_W_per_m_K2_s": {"300 K": 1.4, "600 K": 11, "900 K": 33}, "doping_at_that_power_factor_per_cm3": {"300 K": 6e+19, "600 K": 9e+19, "900 K": 2e+20}, "seebeck_coefficient_at_that_power_factor_microvolt_per_K": {"300 K": -37, "600 K": -97, "900 K": -145}, "with_a_coefficient_of_at_least_100_microvolt_per_K": {"highest_power_factor_over_relaxation_time_1e10_W_per_m_K2_s": {"300 K": 0.93, "600 K": 2.6}, "doping_at_that_power_factor_per_cm3": {"300 K": 1e+18, "600 K": 5e+18}, "seebeck_coefficient_at_that_power_factor_microvolt_per_K": {"300 K": -138, "600 K": -129}}, "gap_of_these_bands_eV": 0.63}, "structure": {"cell": {"a": 8.302, "b": 8.304, "c": 6.871, "beta": 126.49}, "sites": [["Cd", "4a", 0, 0.1343, 0], ["Ge", "4a", 0.0128, 0.3795, 0.5005], ["As", "4a", 0.1481, 0.1378, 0.7493], ["P", "4a", 0.1182, 0.3931, 0.2513]], "relaxed_in": "r²SCAN", "starting_structure": "a calculated one from the Open Quantum Materials Database"}, "ground_state": {"method": "r²SCAN", "program": "dft", "energy_above_hull_meV_per_atom": 3, "magnetic_order": "none"}, "notes_on_the_results": {"notes": ["The undoped crystal's own electrons and holes change the coefficient by 10 μV/K or more up to 10¹⁸ per cm³ at 900 K, and the second set's often at heavier doping and lower temperature too. Those values hang on the gap, and on giving electrons and holes the same relaxation time. r²SCAN usually makes a gap too narrow. HSE06 gives these bands a gap of 1.06 eV.", "The bands have a gap of 0.63 eV, against a gap of 0.65 eV without spin–orbit coupling.", "Within 0.3 eV of their bottom, the conduction bands have minima at Γ (one valley).", "The undoped values hang on the gap, and the coefficient above all on the assumption that electrons and holes have the same relaxation time. At 600 K they hold only for a perfect crystal, since a real one's defects can outnumber so few carriers. At 300 K the gap is too wide for the sums to give them.", "A null Seebeck coefficient at one doping is where the Fermi level would lie over 0.5 eV beyond the gap, which wasn't calculated.", "The highest power factor is sought among the dopings of 10¹⁷ to 10²¹ per cm³ that give the coefficient the carriers' own sign, and leave the Fermi level within 0.5 eV of the gap. At 300, 600 and 900 K it is still rising at one of those limits. At 300 and 600 K its coefficient is under 100 μV/K in size, so the carriers' own conduction of heat would leave a poor thermoelectric.", "The remaining notes are on the crystal's structure and ground state.", "At its size, the gap in r²SCAN is typically 20 to 40% too narrow, by our tests, and can be under half the real one."]}, "run_times": {"this_property": ["r²SCAN+SOC single point with band energies, 4 runs (8 atoms, 5×5×5 k-mesh): from 27 s (bands at 75 k-points) to 51 s (bands at 164 k-points) on 16 vCPUs (AMD EPYC), summing to 2.6 min.", "BoltzTraP2, band interpolation and Boltzmann transport (8 atoms, 10 bands, 416 irreducible k-points): 24 s on 4 vCPUs (AMD EPYC).", "BoltzTraP2, band interpolation and search for valleys (8 atoms, 10 bands, 416 irreducible k-points): 23 s on 4 vCPUs (AMD EPYC).", "Together these used 44 vCPU-minutes."]}}